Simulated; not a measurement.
{"formula": "MgS", "space_group": "R3m", "property": "Seebeck coefficient against doping and temperature", "of": {"carriers": "electrons"}, "method": {"name": "Boltzmann equation at a constant relaxation time, on r²SCAN's bands with spin–orbit coupling", "program": "The DFT code and BoltzTraP2 26.3.1", "known_error": "In our only tests with gaps over 1 eV in r²SCAN, on three oxides and TiCoSb, whose gaps reach 2.2 eV, it fell short of all 14 measured coefficients, typically by a third. Our checks add no k-points between the lines that a note describes, so a value can occasionally be off by several times what they show, above all where many bands cross near an edge, as in a supercell."}, "notes": ["Each mass is that of one parabolic band with as many electrons and the same conductivity or Seebeck coefficient.", "The values without an axis are for grains of all orientations side by side.", "While one sign of carrier conducts, the coefficient depends on how the relaxation time changes with energy, and not on its length. The second set of values has scattering in proportion to the density of states, which in doped crystals missed measurements by more, nearly always falling short, and sometimes had the wrong sign.", "Doping only moves the Fermi level in the static crystal's bands, which is crude at 10²¹ per cm³. Phonon drag and polarons are left out, and whether the crystal can be so doped or so heated isn't calculated.", "The remaining notes are on the crystal's structure and ground state.", "The gap in r²SCAN is typically 20 to 30% too narrow, by our tests."], "caution": "Some of these results are doubtful; see the notes after them.", "structure": {"cell": {"a": 4.021, "c": 77.766}, "sites": [["Mg", "3a", 0, 0, 0], ["Mg", "3a", 0, 0, 0.0832], ["Mg", "3a", 0, 0, 0.1664], ["Mg", "3a", 0, 0, 0.2496], ["Mg", "3a", 0, 0, 0.6248], ["Mg", "3a", 0, 0, 0.7083], ["Mg", "3a", 0, 0, 0.7915], ["Mg", "3a", 0, 0, 0.8747], ["S", "3a", 0, 0, 0.0316], ["S", "3a", 0, 0, 0.1148], ["S", "3a", 0, 0, 0.198], ["S", "3a", 0, 0, 0.2812], ["S", "3a", 0, 0, 0.6564], ["S", "3a", 0, 0, 0.7398], ["S", "3a", 0, 0, 0.823], ["S", "3a", 0, 0, 0.9062]], "relaxed_in": "r²SCAN", "starting_structure": "a guess, made by putting other elements into another crystal's structure, and relaxing or resizing it with learned potentials"}, "values": {"net_doping_per_cm3": [1e+18, 1e+19, 1e+20, 1e+21], "seebeck_coefficient_microvolt_per_K": {"300 K": [-330, -147, -40, null], "600 K": [-415, -223, -84, null], "900 K": [-475, -282, -131, null]}, "seebeck_coefficient_with_scattering_by_density_of_states_microvolt_per_K": {"300 K": [-285, -110, -20, null], "600 K": [-369, -179, -38, null], "900 K": [-418, -224, -59, null]}, "seebeck_coefficient_by_axis_microvolt_per_K": {"a": {"300 K": [-332, -151, -39, null], "600 K": [-423, -231, -84, null], "900 K": [-483, -289, -134, null]}, "c": {"300 K": [-325, -139, -44, null], "600 K": [-396, -202, -84, null], "900 K": [-453, -260, -123, null]}}, "conductivity_over_relaxation_time_1e18_per_ohm_m_s": {"300 K": [0.096, 0.94, 7.2, null], "600 K": [0.089, 0.87, 7.2, null], "900 K": [0.082, 0.8, 7.0, null]}, "conductivity_over_relaxation_time_by_axis_1e18_per_ohm_m_s": {"a": {"300 K": [0.097, 0.96, 8.7, null], "600 K": [0.094, 0.93, 8.5, null], "900 K": [0.09, 0.89, 8.1, null]}, "c": {"300 K": [0.094, 0.9, 4.2, null], "600 K": [0.079, 0.75, 4.7, null], "900 K": [0.066, 0.63, 4.7, null]}}, "fermi_level_above_the_conduction_band_bottom_eV": {"300 K": [-0.03, 0.05, 0.26, null], "600 K": [-0.12, 0.01, 0.25, null], "900 K": [-0.24, -0.05, 0.22, null]}, "conductivity_mass_in_electron_masses": {"300 K": [0.29, 0.3, 0.39, null], "600 K": [0.32, 0.32, 0.39, null], "900 K": [0.34, 0.35, 0.4, null]}, "seebeck_mass_in_electron_masses": {"300 K": [0.28, 0.28, 0.29, null], "600 K": [0.27, 0.27, 0.32, null], "900 K": [0.29, 0.29, 0.36, null]}, "highest_power_factor_over_relaxation_time_1e10_W_per_m_K2_s": {"300 K": 3.9, "600 K": 12, "900 K": 22}, "doping_at_that_power_factor_per_cm3": {"300 K": 4e+20, "600 K": 4e+20, "900 K": 5e+20}, "seebeck_coefficient_at_that_power_factor_microvolt_per_K": {"300 K": -41, "600 K": -69, "900 K": -90}, "with_a_coefficient_of_at_least_100_microvolt_per_K": {"highest_power_factor_over_relaxation_time_1e10_W_per_m_K2_s": {"300 K": 2.0, "600 K": 4.9, "900 K": 20}, "doping_at_that_power_factor_per_cm3": {"300 K": 1e+19, "600 K": 3e+19, "900 K": 3e+20}, "seebeck_coefficient_at_that_power_factor_microvolt_per_K": {"300 K": -142, "600 K": -145, "900 K": -101}}, "gap_of_these_bands_eV": 4.12}, "ground_state": {"method": "r²SCAN", "program": "dft", "energy_above_hull_meV_per_atom": 25, "magnetic_order": "none"}, "notes_on_the_results": {"notes": ["The bands have a gap of 4.12 eV, against a gap of 4.14 eV without spin–orbit coupling.", "The sums count the calculated bands' states within 1.2 eV of the band edges, with BoltzTraP2's limit on the Fermi function's argument (fd._FD_XMAX) set to 60. For the second set, our script finds the mean squared velocity at each energy in bins of 0.005 meV, on up to eight randomly shifted k-meshes.", "BoltzTraP2 interpolated the bands from 328 k-points that symmetry leaves distinct, and misses further points near the edges by about 2 meV. The crystal's lattice planes lie up to 25.9 Å apart, so each k-point near a band edge was put on a line of 16 across the zone, at right angles to those planes. As a check, the sums were repeated with lines of half as many, and with a Fourier series that is smoother from one line to the next, each time with other random shifts. That changes the given tables of Seebeck coefficients and conductivities by 2% or less, with a coefficient's size taken as at least 86 μV/K and at most 500.", "A null Seebeck coefficient at one doping is where the Fermi level would lie over 0.5 eV beyond the gap, which wasn't calculated.", "The highest power factor is sought among the dopings of 10¹⁷ to 10²¹ per cm³ that give the coefficient the carriers' own sign, and leave the Fermi level within 0.5 eV of the gap. At 300, 600 and 900 K it is still rising at one of those limits. At 300, 600 and 900 K its coefficient is under 100 μV/K in size, so the carriers' own conduction of heat would leave a poor thermoelectric.", "The remaining notes are on the crystal's structure and ground state.", "The crystal lies 25 meV per atom above another structure of this formula, a measured one (COD 9008672) in space group Fm-3m."]}, "run_times": {"this_property": ["r²SCAN+SOC single point with band energies, 3 runs (16 atoms, 49 k-points): from 26 s (bands at 16 k-points) to 31 s (bands at 13 k-points) on 16 vCPUs (Intel Xeon), summing to 86 s.", "r²SCAN+SOC single point with band energies, 2 runs (16 atoms, 49 k-points): 1.9 min (bands at 147 k-points) and 2.1 min (bands at 148 k-points) on 16 vCPUs (Intel Xeon).", "BoltzTraP2, band interpolation and Boltzmann transport, 3 runs (16 atoms, 46 bands): from 50 s (168 irreducible k-points) to 2.4 min (328 irreducible k-points) on 4 vCPUs (AMD EPYC), summing to 5.4 min.", "Together these used 1.8 vCPU-hours."]}}